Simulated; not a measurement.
{"formula": "Ti3CoBe8", "space_group": "R3m", "property": "magnetic ground state among collinear orders", "method": {"name": "r²SCAN", "program": "dft", "known_error": "On metals of V to Ni other than oxides and halides in our tests, it told rightly whether a magnet has a net moment or is an antiferromagnet in 82 of 96, made strong magnets' net moments 14% too large on average, and gave moments to 13 of 22 that have no magnetic order. Its competing phases and elements may have used any of our builds. Put on one zero, their energies agreed within 0.13 meV per atom in nine of ten, but about one magnetic run in fifty ended in another state."}, "notes": ["The moments are spins alone, and a site's is that within a sphere whose radius is about 0.4 of its atom's shortest bond.", "A label such as Ti1 counts that element's sites, in the structure's order.", "Moments that are too large can reverse the polarisation's sign, as they do in iron.", "In our tests r²SCAN made most magnetic metals' net moments too large, a few by over half. A weak moment can be several times too large, and even a large one may not be real."], "caution": "Some of these results are doubtful; see the notes after them.", "structure": {"cell": {"a": 4.414, "c": 21.817}, "sites": [["Ti", "3a", 0, 0, 0], ["Ti", "3a", 0, 0, 0.1271], ["Ti", "3a", 0, 0, 0.5052], ["Co", "3a", 0, 0, 0.6271], ["Be", "3a", 0, 0, 0.3139], ["Be", "3a", 0, 0, 0.8157], ["Be", "9b", 0.1662, 0.8338, 0.8999], ["Be", "9b", 0.1672, 0.8328, 0.3958]], "relaxed_in": "r²SCAN", "starting_structure": "a calculated one from the Open Quantum Materials Database"}, "values": {"magnetic_order": "ferromagnetic", "kind_of_order_is_decided_in_this_method": true, "net_moment_μB_per_formula_unit": 2.99, "magnetisation_T": 0.28, "site_moments_μB": {"Ti1": -0.06, "Ti2": 0.9, "Ti3": 0.68, "Co": 0.96, "Be2": -0.04}, "spin_polarisation_at_fermi_level_percent": -45, "list_of_orders": [{"order": "parallel spins", "energy_meV_per_magnetic_atom": 0}, {"order": "spins opposed in none of the Co–Ti3 pairs at 2.66 Å, none of the Ti2–Ti3 pairs at 2.73 Å and half of the Co–Ti2 pairs at 4.44 Å", "energy_meV_per_magnetic_atom": 10.4}, {"order": "spins opposed in all of the Co–Ti3 pairs at 2.66 Å, none of the Ti2–Ti3 pairs at 2.73 Å and half of the Co–Ti2 pairs at 4.44 Å", "energy_meV_per_magnetic_atom": 15.3}]}, "ground_state": {"method": "r²SCAN", "program": "dft", "energy_above_hull_meV_per_atom": 0}, "notes_on_the_results": {"notes": ["By their coarse meshes of k-points, the list's energies can be several meV off.", "The polarisation is averaged over about 0.1 eV, and is negative since it favours the minority spin.", "This is the lowest state found from 18 collinear starts. The list's distances and energies, per magnetic atom, are from rougher runs with fewer k-points, on the structure relaxed from parallel spins. With the two compared states relaxed and with the full k-points, the best other state lies 9.0 meV per magnetic atom higher. The list leaves out further states, from +32 up. The atoms that count as magnetic here are 2/3 of the Ti and all of the Co.", "The majority spin has a gap of 0.13 eV, with the Fermi level within 0.05 eV of its lower edge."]}}